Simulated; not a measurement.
{"formula": "Tl3Pm2TbTe6", "space_group": "C2/m", "property": "refractive index and optical absorption", "method": {"name": "r²SCAN+rVV10 by independent particles, moved to HSE06's gap, without excitons, local fields, phonons or spin–orbit coupling", "program": "our DFT code", "known_error": "We have no test with 4f electrons held in the core, and in our tests on 54 other crystals with direct gaps over 1.2 eV, it missed the refractive index measured below the gap by 3% on average."}, "notes": ["The onsets share the error of HSE06's gap. In our tests on six semiconductors with 4f electrons in the core, HSE06's gap was narrower than the measured one, mostly an edge of absorption, by 0.35 eV on average and by up to 0.6.", "Coordinates of k are in the reciprocal axes of the conventional cell.", "The remaining notes are on the crystal's structure and ground state.", "Pm and Tb are calculated as trivalent, with their 4f electrons held in the core, so those moments and levels are left out. Their PAW files are pslibrary's, regenerated with an added f projector that was set by agreement with VASP.", "Without spin–orbit coupling, a narrow gap in r²SCAN+rVV10 of a compound of Sb, Te, Hg or Tl can be too wide as well as too narrow.", "With spin–orbit coupling a gap in r²SCAN+rVV10 is usually too narrow, so it needn't be nearer the real one than the gap without.", "The ground state's values with spin–orbit coupling are our DFT code's without it, plus the changes that VASP finds in r²SCAN, since our DFT code can't add it with our PAW files that hold 4f electrons in the core."], "caution": "Some of these results are doubtful; see the notes after them.", "values": {"refractive_index_at_long_wavelengths": 3.01, "electronic_permittivity": 9.06, "refractive_index_at_589_nm": 3.55, "refractive_index_at_589_nm_by_polarisation": {"along b": 3.54, "along a": 3.54, "perpendicular to the ab plane": 3.57}, "birefringence_at_long_wavelengths": 0.036, "birefringence_at_589_nm": 0.031, "abbe_number": null, "onset_of_direct_absorption_at_1_per_μm_eV": 2.22, "onset_above_band_gap_eV": 1.3, "onset_of_direct_absorption_at_10_per_μm_eV": 2.76, "direct_absorption_at_589_nm_per_μm": 0.12, "efficiency_of_an_ideal_solar_cell_0.5_μm_thick_by_direct_absorption_percent": 5.9}, "structure": {"cell": {"a": 7.748, "b": 13.419, "c": 8.484, "beta": 107.72}, "sites": [["Tl", "2a", 0, 0, 0], ["Tl", "4g", 0, 0.3315, 0], ["Pm", "4h", 0, 0.1664, 0.5], ["Tb", "2d", 0, 0.5, 0.5], ["Te", "4i", 0.2457, 0, 0.7212], ["Te", "8j", 0.2371, 0.3359, 0.7194]], "relaxed_in": "r²SCAN+rVV10", "starting_structure": "a calculated one from the Alexandria database"}, "ground_state": {"method": "r²SCAN+rVV10", "program": "our DFT code", "energy_above_hull_meV_per_atom": 1, "magnetic_order_without_4f_moments": "none"}, "notes_on_the_results": {"notes": ["Every transition is moved up by 0.26 eV, which makes the least direct gap 1.76 eV, as in HSE06. The band gap in HSE06 is 0.92 eV, and without phonons nothing is absorbed between the two.", "The transition across r²SCAN+rVV10's least direct gap, at the zone-boundary point k = (0, 0, 0.5), is weak: its Kane energy 2|p|²/m is 0.02 eV, as a mean over polarisations. That is summed over the 2 transitions within about 0.03 eV of the lowest. The first transition at that point whose mean Kane energy is 1 eV or more lies 1.02 eV higher.", "Direct absorption that is under 1 per μm, but can still matter in a thick piece, begins at the least direct gap of 1.76 eV.", "The polarisations' onsets lie close together: their spread, from where one reaches 1 per μm to where all do, is 0.03 eV.", "Up to 9 eV, the mean ε₂, smoothed by 0.1 eV, has peaks of 13 at 3.1 eV and 19 at 4.4 eV.", "Light of 589 nm lies above the direct gap, so the index there is the real part of a complex one, which we haven't tested and which can change fast with the wavelength. The mean index rises by 0.5671 from 656 to 486 nm, for an Abbe number of 4.5, which doesn't count, since the crystal absorbs at or near those wavelengths.", "Sunlight (AM1.5G) offers 52.0 mA/cm² above the band gap of 0.92 eV, of which a film 500 nm thick on a mirror, with no reflection at its front, absorbs 10.8 by direct transitions. With only the radiative loss of a perfect absorber with that gap, a film's efficiency would be 5.9%. With so indirect a gap a real film also absorbs with a phonon's help, as silicon does, and could be far more efficient.", "If p, d or f levels of Tl and Te form a band edge, spin–orbit coupling mixes them, which can brighten a weak or forbidden transition, though not one that parity forbids. The 4f electrons of Pm and Tb are held in the core, so every transition from or to them is missing, and the real crystal can absorb light below these onsets.", "Spin–orbit coupling, which is left out, narrows the least direct gap by an estimated 0.20 eV, and may move the onsets by as much. The absorption at 589 nm could then be much stronger.", "The remaining notes are on the crystal's structure and ground state.", "The ground state's band edges weren't searched for again with spin–orbit coupling, so its gap with that may be too wide."]}, "run_times": {"this_property": ["Our DFT code, HSE06 single point with band energies (12 atoms, 36 k-points, bands at 5 k-points): 2.8 min on 32 vCPUs (Intel Xeon).", "Our DFT code, r²SCAN+rVV10 single point with independent-particle optics (12 atoms, 100 k-points, 171 bands, k·p interpolation between the k-points): 2.2 min on 16 vCPUs (Intel Xeon).", "Our DFT code, r²SCAN+rVV10 single point with independent-particle optics (12 atoms, 100 k-points, 1 k-point for the optics, 36 empty bands): 13 s on 16 vCPUs (AMD EPYC).", "Together these used 2.1 vCPU-hours."]}}